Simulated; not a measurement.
{"material": "amorphous As₃₄Te₆₆", "nominal_atomic_percent": {"As": 34.0, "Te": 66.0}, "how_its_cells_were_made": "A learned potential (a NEP) cooled 6 melts of about 100 atoms (starting temperature 1200 K) at 0.7 to 2.1 K/ps, under 0.3 GPa, and another, PET-MAD, annealed them. VASP, in r²SCAN+rVV10 without spin, then relaxed each glass's atoms and volume at 0 K. The melts were cooled under a load, which was chosen to bring six trial glasses near their measured densities. So fast a quench leaves more disorder than a real glass has, and the composition may really crystallise or unmix.", "cell": "Number 3 of 6. One cell's values scatter about the glass's.", "atoms_in_the_cell": {"As": 34, "Te": 66}, "structure": {"method": "A learned potential's quench, last relaxed in r²SCAN+rVV10 by our DFT code.", "cubic_cell_side_angstrom": 14.865, "positions_angstrom": {"As": [[12.0, 6.34, 6.82], [4.71, 11.92, 2.89], [1.91, 13.69, 9.93], [5.8, 0.44, 4.6], [6.76, 12.77, 7.72], [1.4, 0.35, 7.9], [1.47, 13.57, 6.05], [9.7, 7.26, 0.65], [1.18, 0.47, 4.32], [0.03, 8.2, 5.36], [6.83, 10.94, 3.75], [14.05, 0.24, 0.14], [0.11, 5.1, 6.84], [6.9, 9.44, 1.72], [5.34, 12.75, 9.78], [8.73, 2.86, 14.09], [7.72, 7.85, 10.56], [8.48, 13.48, 2.48], [7.51, 4.57, 12.73], [3.22, 4.36, 8.96], [7.03, 10.16, 11.16], [13.92, 3.51, 8.49], [5.93, 2.88, 11.72], [5.82, 9.26, 5.27], [6.59, 7.14, 2.82], [1.64, 13.71, 2.48], [3.26, 11.92, 8.77], [2.7, 8.33, 8.41], [14.06, 13.44, 2.02], [4.52, 10.06, 1.19], [13.57, 0.27, 3.8], [7.06, 5.84, 0.75], [2.43, 7.5, 5.26], [11.55, 4.33, 8.2]], "Te": [[11.7, 4.62, 4.3], [14.81, 11.36, 10.47], [4.58, 7.53, 13.53], [8.08, 13.96, 12.0], [9.99, 0.66, 1.75], [10.63, 2.81, 6.21], [11.63, 9.01, 1.29], [9.05, 11.62, 10.27], [7.82, 4.86, 7.1], [11.01, 12.37, 3.83], [0.55, 9.61, 7.54], [9.18, 6.77, 3.3], [0.71, 5.33, 14.06], [11.31, 2.22, 11.11], [7.7, 0.77, 9.62], [14.35, 4.28, 11.83], [7.99, 8.59, 13.04], [4.71, 2.91, 2.42], [5.88, 14.05, 1.81], [12.31, 10.87, 7.4], [10.2, 9.57, 3.76], [2.36, 0.7, 0.73], [2.73, 12.95, 13.56], [5.87, 4.35, 4.59], [13.52, 2.22, 1.73], [2.33, 6.64, 2.79], [14.61, 7.54, 2.18], [10.09, 12.48, 6.43], [12.71, 13.15, 9.69], [2.96, 9.93, 10.5], [1.78, 7.81, 13.41], [13.95, 12.58, 5.4], [5.63, 2.45, 6.65], [14.36, 3.97, 4.53], [5.68, 6.52, 7.76], [6.63, 1.18, 13.63], [4.83, 13.29, 6.0], [5.36, 6.67, 10.6], [8.36, 0.11, 4.84], [1.86, 3.11, 2.09], [4.98, 11.33, 13.78], [10.33, 0.8, 8.89], [11.46, 10.26, 12.05], [2.35, 3.75, 6.58], [13.42, 0.17, 11.62], [6.54, 10.1, 7.64], [0.31, 11.6, 13.25], [4.52, 5.17, 0.41], [1.81, 2.68, 10.67], [9.21, 4.48, 10.75], [10.89, 9.12, 9.49], [4.27, 0.27, 9.91], [9.52, 7.21, 6.81], [1.57, 6.28, 9.65], [11.57, 6.1, 12.17], [11.0, 5.11, 14.81], [14.72, 10.06, 3.48], [8.45, 12.12, 14.64], [13.14, 8.34, 13.28], [8.02, 3.53, 1.69], [3.33, 9.95, 4.86], [13.79, 1.17, 7.35], [3.56, 3.52, 12.81], [11.46, 14.75, 14.15], [12.9, 7.15, 9.43], [11.25, 11.95, 0.06]]}}, "density": {"method": "The volume that VASP's r²SCAN+rVV10 gave after the learned potential's quench.", "known_error": "It was about 4% under the measured density in 32 chalcogenide glasses and films.", "g_per_cm3": 5.54}, "thermal_conductivity": {"method": "Calculated by the harmonic theory of Allen and Feldman, in r²SCAN+rVV10 without spin, by our plane-wave PAW DFT code. That relaxed the cell's atoms again at its volume, to 0.003 eV/Å, and found its force constants by perturbation theory, at 300 eV and Γ. They were interpolated to 4×4×4 wavevectors, with the long-ranged forces of the Born charges. A mode's diffusivity sums its couplings to the others by the heat flux, and we gave that sum's delta function a Gaussian's standard deviation of 0.29 meV, which is four spacings of the lower half of the modes. The modes have Bose–Einstein statistics, and the structure is frozen at every temperature. Anharmonicity, the long free paths of sound waves, any electrons' heat and a film's interfaces are left out.", "known_error": "It usually reads low, and it failed its check on changes. For about 35 chalcogenide glasses and films at room temperature, it gave a median of about 0.75 of the measured value, and 0.6 to 1.15 for eight in ten. Most bulk selenides read about 0.7, as did Ge₂Sb₂Te₅, the best-measured film, while one laboratory's films and two Te-rich glasses mostly read high. It followed the changes among bulk Ge–Ga–Se glasses, but among like tellurides it did worse than assuming none. Other temperatures are unchecked, and many such glasses soften or crystallise below 600 K.", "cautions": ["Some of these results are doubtful; see the notes after them."], "at_300_k_w_per_m_k": 0.153, "along_x_y_and_z_at_300_k_w_per_m_k": [0.147, 0.159, 0.152], "by_temperature_w_per_m_k": {"100 K": 0.144, "150 K": 0.149, "200 K": 0.151, "250 K": 0.152, "300 K": 0.153, "400 K": 0.153, "500 K": 0.154, "600 K": 0.154}, "notes_on_the_results": {"cautions": ["In this cell, some interpolated modes away from Γ are imaginary, and are left out."]}}, "dielectric_response": {"method": "Perturbation theory in r²SCAN+rVV10 by our DFT code, on one shifted k-point, with the ions' part from the harmonic modes at Γ. One soft mode can dominate that part in a cell.", "known_error": "These weren't checked against measurements, and defect levels in a quenched cell's gap can inflate them. In 99 chalcogenide cells the electronic constant was a median 6% above that of a method in VASP, and the static one 9%. In this cell, the program warned that the k-points may be too few for this response.", "electronic_dielectric_constant": 20.2, "static_dielectric_constant": 43.8, "mean_born_charges_e": {"As": 0.97, "Te": -0.5}}, "notes_on_the_results": {"remarks": ["1 of the 6 melts showed Bragg peaks at first, and ended amorphous only when cooled again, faster."]}, "run_times": ["r²SCAN+rVV10 relaxation, perturbation theory with a field and Allen–Feldman sums in our DFT code (100 atoms): 3,613 s on 16 vCPUs (AMD EPYC)."]}